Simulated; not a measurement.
{"formula": "Sr3AcRhO6", "space_group": "R-3c", "property": "band gap", "method": {"name": "HSE06, without phonons or spin–orbit coupling, but for the values that name the coupling", "program": "dft", "known_error": "In our tests on 13 compounds of Ru, Rh or Os without moments, to which it gave under 2.3 eV, HSE06's gap was always wider than the measured one, by 0.35 eV on average."}, "notes": ["If this gap lies between the filled and the empty d levels of Rh, excitations within that shell can absorb light far below it.", "HSE06's band edges were sought on its k-mesh, at points where the ground state's bands lie at or near their edges, and where its own levels pointed to a narrower gap. So a place that symmetry doesn't fix is usually taken from those bands, and is only rough.", "The change that spin–orbit coupling makes to the gap is from HSE06 made self-consistent with it.", "Coordinates of k are in the reciprocal axes of the conventional cell."], "structure": {"cell": {"a": 9.835, "c": 11.986}, "sites": [["Sr", "18e", 0.3745, 0, 0.25], ["Rh", "6b", 0, 0, 0], ["Ac", "6a", 0, 0, 0.25], ["O", "36f", 0.0294, 0.1886, 0.3985]], "relaxed_in": "r²SCAN", "starting_structure": "a guess, made by putting other elements into another crystal's structure, and relaxing or resizing it with learned potentials"}, "values": {"band_gap_eV": 3.62, "gap_type": "indirect", "valence_top_at": "zone-boundary point k = (0.5, 0.5, 0)", "conduction_bottom_at": "near k = (0.25, 0.25, 0)", "least_direct_gap_eV": 3.67, "least_direct_gap_at": "zone-boundary point k = (0.5, 0.5, 0)", "band_gap_with_spin_orbit_eV": 3.62, "least_direct_gap_with_spin_orbit_eV": 3.67}, "ground_state": {"method": "r²SCAN", "program": "dft", "energy_above_hull_meV_per_atom": 36, "band_gap_eV": 2.21, "band_gap_with_spin_orbit_eV": 2.21, "magnetic_order": "none"}, "run_times": {"this_property": ["HSE06 single point with band energies, 2 runs (22 atoms): 26 s (32 k-points, bands at 1 k-point) and 36 s (3×3×3 k-mesh, bands at 3 k-points) on 32 vCPUs (Intel Xeon).", "HSE06+SOC single point with band energies (22 atoms, 3×3×3 k-mesh, bands at 3 k-points): 25 min on 16 vCPUs (Intel Xeon).", "Together these used 7.1 vCPU-hours."]}}